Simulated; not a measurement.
{"series": "Ions by the loss of OH from RuClₙ(OH), in the gas", "what_changes": "the number of Cl ligands, n", "about": "These values are gathered from the members' own records, and the series may have further members that aren't given here. A pair of members is compared in the methods that have both. The methods disagree on it if two put it in opposite orders, each by more than any stated margin, and it's otherwise too close to tell if one is within that margin. Signs are counted likewise. A percentage is null where the mean size is within the margin. Agreement between methods doesn't show that they're right.", "quantities": [{"quantity": "the threshold at 0 K of dissociative attachment, with the electron on what is lost, in eV", "methods_and_checks": ["A threshold is the least energy that an electron has to bring for the parts at rest, with no barrier or resonance calculated, and a negative one means that the step gives out energy. Single points in PySCF, in a triple-zeta basis with diffuse functions (quadruple zeta for CCSD(T)), on ωB97X-D3(BJ) structures, with a shared spin–orbit shift and, unless the value is vertical, zero-point energy. A member may never have been made. Each ion has the lowest form that any start reached. Other isomers weren't searched for, and may lie lower. Thresholds of attachment aren't checked against measurements."], "members": [{"member": "e⁻ + Ru(OH) → Ru + OH⁻", "note": "One determinant may give only part of the spin–orbit lowering of the free Ru, so thresholds that produce it may be too high.", "ωB97M-V": 1.75, "PBE0-D3(BJ)": 1.61, "r²SCAN-D4": 1.74, "B2GP-PLYP-D3(BJ)": 1.52, "CCSD(T)": 1.48}, {"member": "e⁻ + RuCl(OH) → RuCl + OH⁻", "ωB97M-V": 1.92, "PBE0-D3(BJ)": 2.16, "r²SCAN-D4": 2.35, "B2GP-PLYP-D3(BJ)": 2.04, "CCSD(T)": 2.15}, {"member": "e⁻ + RuCl2(OH) → RuCl2 + OH⁻", "note": "The doublet of RuCl2(OH) lies too close to its quartet to be sure of its spin.", "ωB97M-V": 0.7, "PBE0-D3(BJ)": 0.87, "r²SCAN-D4": 1.15, "B2GP-PLYP-D3(BJ)": 0.73, "CCSD(T)": 0.68}, {"member": "e⁻ + RuCl3(OH) → RuCl3 + OH⁻", "ωB97M-V": 0.88, "PBE0-D3(BJ)": 0.93, "r²SCAN-D4": 1.03, "B2GP-PLYP-D3(BJ)": 1.03, "CCSD(T)": 0.88}], "agreement": {"margin": 0.05, "all methods": {"on_each_member's_sign": {"agree": 4, "disagree": 0}, "on_each_pair's_order": {"agree": 5, "disagree": 1}}, "PBE0-D3(BJ) against ωB97M-V": {"on_each_member's_sign": {"agree": 4, "disagree": 0}, "on_each_pair's_order": {"agree": 6, "disagree": 0}, "mean_difference": 0.08, "mean_absolute_difference_as_percent_of_the_mean_size": 11.4, "mean_absolute_difference_in_changes_between_members_as_percent_of_their_mean_size": 27.8}, "r²SCAN-D4 against ωB97M-V": {"on_each_member's_sign": {"agree": 4, "disagree": 0}, "on_each_pair's_order": {"agree": 5, "disagree": 1}, "mean_difference": 0.255, "mean_absolute_difference_as_percent_of_the_mean_size": 19.8, "mean_absolute_difference_in_changes_between_members_as_percent_of_their_mean_size": 36.6}, "B2GP-PLYP-D3(BJ) against ωB97M-V": {"on_each_member's_sign": {"agree": 4, "disagree": 0}, "on_each_pair's_order": {"agree": 6, "disagree": 0}, "mean_difference": 0.0175, "mean_absolute_difference_as_percent_of_the_mean_size": 10.1, "mean_absolute_difference_in_changes_between_members_as_percent_of_their_mean_size": 27.2}, "CCSD(T) against ωB97M-V": {"on_each_member's_sign": {"agree": 4, "disagree": 0}, "on_each_pair's_order": {"agree": 6, "disagree": 0}, "mean_difference": -0.015, "mean_absolute_difference_as_percent_of_the_mean_size": 9.9, "mean_absolute_difference_in_changes_between_members_as_percent_of_their_mean_size": 33.6}}}, {"quantity": "the threshold at 0 K of dissociative ionisation, in eV", "methods_and_checks": ["A threshold is the least energy that an electron has to bring for the parts at rest, with no barrier or resonance calculated, and a negative one means that the step gives out energy. Single points in PySCF, in a triple-zeta basis with diffuse functions (quadruple zeta for CCSD(T)), on ωB97X-D3(BJ) structures, with a shared spin–orbit shift and, unless the value is vertical, zero-point energy. A member may never have been made. Each ion has the lowest form that any start reached. Other isomers weren't searched for, and may lie lower. The check that follows covers only the members that are marked as within it. On 16 measured thresholds of dissociative ionisation (of halomethanes, three hydrides and three carbonyls), ωB97M-V is off by a mean of 0.25 eV (2.1%), which passes the limit of 3% that was set beforehand, as do its trends."], "members": [{"member": "e⁻ + Ru(OH) → Ru⁺ + OH + 2 e⁻", "note": "One determinant may give only part of the spin–orbit lowering of the free Ru⁺, so thresholds that produce it may be too high.", "ωB97M-V": 10.33, "PBE0-D3(BJ)": 10.5, "r²SCAN-D4": 10.86, "B2GP-PLYP-D3(BJ)": 10.41, "CCSD(T)": 10.47}, {"member": "e⁻ + RuCl(OH) → RuCl⁺ + OH + 2 e⁻", "ωB97M-V": 11.93, "PBE0-D3(BJ)": 11.89, "r²SCAN-D4": 12.02, "B2GP-PLYP-D3(BJ)": 11.95, "CCSD(T)": 12.05}, {"member": "e⁻ + RuCl2(OH) → RuCl2⁺ + OH + 2 e⁻", "note": "The doublet of RuCl2(OH) lies too close to its quartet to be sure of its spin.", "ωB97M-V": 12.18, "PBE0-D3(BJ)": 12.09, "r²SCAN-D4": 12.19, "B2GP-PLYP-D3(BJ)": 12.11, "CCSD(T)": 12.24}, {"member": "e⁻ + RuCl3(OH) → RuCl3⁺ + OH + 2 e⁻", "ωB97M-V": 12.29, "PBE0-D3(BJ)": 11.99, "r²SCAN-D4": 11.89, "B2GP-PLYP-D3(BJ)": 12.06, "CCSD(T)": 12.17}], "agreement": {"margin": 0.05, "all methods": {"on_each_member's_sign": {"agree": 4, "disagree": 0}, "on_each_pair's_order": {"agree": 4, "disagree": 2}}, "PBE0-D3(BJ) against ωB97M-V": {"on_each_member's_sign": {"agree": 4, "disagree": 0}, "on_each_pair's_order": {"agree": 5, "disagree": 1}, "mean_difference": -0.065, "mean_absolute_difference_as_percent_of_the_mean_size": 1.3, "mean_absolute_difference_in_changes_between_members_as_percent_of_their_mean_size": 23.8}, "r²SCAN-D4 against ωB97M-V": {"on_each_member's_sign": {"agree": 4, "disagree": 0}, "on_each_pair's_order": {"agree": 4, "disagree": 2}, "mean_difference": 0.0575, "mean_absolute_difference_as_percent_of_the_mean_size": 2.2, "mean_absolute_difference_in_changes_between_members_as_percent_of_their_mean_size": 46.8}, "B2GP-PLYP-D3(BJ) against ωB97M-V": {"on_each_member's_sign": {"agree": 4, "disagree": 0}, "on_each_pair's_order": {"agree": 5, "disagree": 0, "too_close_to_tell": 1}, "mean_difference": -0.05, "mean_absolute_difference_as_percent_of_the_mean_size": 0.9, "mean_absolute_difference_in_changes_between_members_as_percent_of_their_mean_size": 16.6}, "CCSD(T) against ωB97M-V": {"on_each_member's_sign": {"agree": 4, "disagree": 0}, "on_each_pair's_order": {"agree": 5, "disagree": 1}, "mean_difference": 0.05, "mean_absolute_difference_as_percent_of_the_mean_size": 0.9, "mean_absolute_difference_in_changes_between_members_as_percent_of_their_mean_size": 13.7}}}, {"quantity": "the threshold at 0 K of dissociative attachment, with the electron on what remains, in eV", "methods_and_checks": ["A threshold is the least energy that an electron has to bring for the parts at rest, with no barrier or resonance calculated, and a negative one means that the step gives out energy. Single points in PySCF, in a triple-zeta basis with diffuse functions (quadruple zeta for CCSD(T)), on ωB97X-D3(BJ) structures, with a shared spin–orbit shift and, unless the value is vertical, zero-point energy. A member may never have been made. Each ion has the lowest form that any start reached. Other isomers weren't searched for, and may lie lower. Thresholds of attachment aren't checked against measurements."], "members": [{"member": "e⁻ + Ru(OH) → Ru⁻ + OH", "note": "One determinant may give only part of the spin–orbit lowering of the free Ru⁻, so thresholds that produce it may be too high.", "ωB97M-V": 2.5, "PBE0-D3(BJ)": 2.42, "r²SCAN-D4": 2.51, "B2GP-PLYP-D3(BJ)": 2.4, "CCSD(T)": 2.23}, {"member": "e⁻ + RuCl(OH) → RuCl⁻ + OH", "ωB97M-V": 2.39, "PBE0-D3(BJ)": 2.41, "r²SCAN-D4": 2.46, "B2GP-PLYP-D3(BJ)": 2.38, "CCSD(T)": 2.36}, {"member": "e⁻ + RuCl2(OH) → RuCl2⁻ + OH", "note": "The doublet of RuCl2(OH) lies too close to its quartet to be sure of its spin.", "ωB97M-V": -0.34, "PBE0-D3(BJ)": -0.03, "r²SCAN-D4": 0.29, "B2GP-PLYP-D3(BJ)": -0.2, "CCSD(T)": -0.2}, {"member": "e⁻ + RuCl3(OH) → RuCl3⁻ + OH", "note": "CCSD(T) is unsure, since its triples move it by 0.86 eV for this value.", "ωB97M-V": -1.28, "PBE0-D3(BJ)": -1.08, "r²SCAN-D4": -0.73, "B2GP-PLYP-D3(BJ)": -0.89, "CCSD(T)": -1.16}], "agreement": {"margin": 0.05, "all methods": {"on_each_member's_sign": {"agree": 3, "disagree": 1}, "on_each_pair's_order": {"agree": 5, "disagree": 1}}, "PBE0-D3(BJ) against ωB97M-V": {"on_each_member's_sign": {"agree": 3, "disagree": 0, "too_close_to_tell": 1}, "on_each_pair's_order": {"agree": 5, "disagree": 0, "too_close_to_tell": 1}, "mean_difference": 0.112, "mean_absolute_difference_as_percent_of_the_mean_size": 9.4, "mean_absolute_difference_in_changes_between_members_as_percent_of_their_mean_size": 9.6}, "r²SCAN-D4 against ωB97M-V": {"on_each_member's_sign": {"agree": 3, "disagree": 1}, "on_each_pair's_order": {"agree": 5, "disagree": 0, "too_close_to_tell": 1}, "mean_difference": 0.315, "mean_absolute_difference_as_percent_of_the_mean_size": 19.4, "mean_absolute_difference_in_changes_between_members_as_percent_of_their_mean_size": 16.6}, "B2GP-PLYP-D3(BJ) against ωB97M-V": {"on_each_member's_sign": {"agree": 4, "disagree": 0}, "on_each_pair's_order": {"agree": 5, "disagree": 0, "too_close_to_tell": 1}, "mean_difference": 0.105, "mean_absolute_difference_as_percent_of_the_mean_size": 9.8, "mean_absolute_difference_in_changes_between_members_as_percent_of_their_mean_size": 11.5}, "CCSD(T) against ωB97M-V": {"on_each_member's_sign": {"agree": 4, "disagree": 0}, "on_each_pair's_order": {"agree": 5, "disagree": 1}, "mean_difference": -0.01, "mean_absolute_difference_as_percent_of_the_mean_size": 8.6, "mean_absolute_difference_in_changes_between_members_as_percent_of_their_mean_size": 9.8}}}]}